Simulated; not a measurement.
{"formula": "K2Ti(OH)6", "space_group": "R-3", "property": "band gap under pressure", "method": {"name": "r²SCAN+rVV10, from cells of slightly less and more volume with the shape and atoms relaxed, at 0 K", "program": "dft", "known_error": "In our tests of r²SCAN on nine mostly stiff crystals without moments, the gap's dE/d ln V was on average 1.0 eV from the measured one and its dE/dP 7 meV per GPa, though a soft crystal's error per GPa can be many times that."}, "notes": ["Its molecules, chains or layers are only weakly bound to one another, so the modulus, and any slope per GPa, is rough.", "The remaining notes are on the crystal's structure and ground state.", "In a wide-gap oxide of Ti, V, Nb, Ta, Mo or W, the gap in r²SCAN+rVV10 is typically 0 to 15% below the measured edge of absorption, by our tests."], "caution": "Some of these results are doubtful; see the notes after them.", "values": {"gap_slope_with_pressure_meV_per_GPa": 9.5, "gap_slope_with_log_volume_eV": -0.25, "least_direct_gap_slope_with_log_volume_eV": -0.11, "hydrostatic_bulk_modulus_GPa": 26.9}, "structure": {"cell": {"a": 6.386, "c": 14.092}, "sites": [["K", "6c", 0, 0, 0.3477], ["Ti", "3a", 0, 0, 0], ["O", "18f", -0.0217, 0.2423, 0.0801], ["H", "18f", -0.0034, 0.7679, 0.8529]], "relaxed_in": "r²SCAN+rVV10", "starting_structure": "a guess, made by putting other elements into a known structure and scaling its cell"}, "ground_state": {"method": "r²SCAN+rVV10", "program": "dft", "energy_above_hull_meV_per_atom": 61, "band_gap_eV": 3.61, "magnetic_order": "none"}, "notes_on_the_results": {"notes": ["With 2% less and more volume (steps of 0.02 in ln V), and the shape and atoms relaxed, the pressure changes by +0.57 and −0.51 GPa, which is a bulk modulus of 26.9 GPa. Each 1% of volume changes a by 0.23% and c by 0.53%.", "The r²SCAN+rVV10 gap changes by +4 meV when squeezed and by −6 meV when stretched, so dE/d ln V is −0.25 eV and dE/dP is 9.5 meV per GPa.", "The least direct gap changes by +2 meV when squeezed and by −2 meV when stretched, so its dE/d ln V is −0.11 eV and its dE/dP is 4.1 meV per GPa.", "A slope of under 1 eV in the volume is within the method's error, so even its sign is unsure."]}, "run_times": {"this_property": ["r²SCAN+rVV10 relaxation in a fixed cell, 5 runs (15 atoms, 7×7×7 k-mesh): from 10 s (2 steps) to 17 s (4 steps) on 16 vCPUs (Intel Xeon), summing to 73 s.", "r²SCAN+rVV10 single point with band energies, 2 runs (15 atoms, 4×4×4 k-mesh): 12 s (bands at 44 k-points) and 12 s (bands at 45 k-points) on 4 vCPUs (Intel Xeon).", "r²SCAN+rVV10 single point with band energies (15 atoms, 4×4×4 k-mesh, bands at 45 k-points): 8 s on 16 vCPUs (Intel Xeon).", "Together these used 23 vCPU-minutes."]}}